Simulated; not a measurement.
{"series": "Wet etching by HF, with 3 further water molecules: Ge–SiH₃, with H or F on the centre", "what_changes": "the number of F groups on the centre", "about": "These values are gathered from the members' own records, and the series may have further members that aren't given here. A pair of members is compared in the methods that have both. The methods disagree on it if two put it in opposite orders, each by more than any stated margin, and it's otherwise too close to tell if one is within that margin. Signs are counted likewise. A percentage is null where the mean size is within the margin. Agreement between methods doesn't show that they're right.", "quantities": [{"quantity": "the free-energy barrier at 25 °C, in kJ/mol, as the largest rise from the separate reactants, their complex or an intermediate", "methods_and_checks": ["Each cluster is a free molecule, whose name gives the bond that breaks after a dash, or as atoms 1 and 2 of its SMILES, and one step's rate isn't a film's etch rate. The functionals' values are def2-TZVPD single points by PySCF 2.15.1, in SMD water unless another continuum is named, on B3LYP-D4's structures, which a learned potential proposed, and with B3LYP-D4's vibrations. Any CCSD(T) is Psi4 1.11's DLPNO, with MP2's correction to the basis limit and ωB97M-V's solvation. The separate reactants are the cluster alone, and the etchant with its waters, each at 1 mol/L but for water, which is pure. Every method's barrier is along the path whose top is the lowest found by ωB97M-V, though it may start from a minimum beside that path, and every method's highest free energy is on that same path, which needn't be the lowest by the other methods. These calculations missed their check against measurements. ωB97M-V's barriers are 13 kJ/mol (17%) off on average for molecules in water, and order 49 of 53 clearly different pairs rightly, but its differences are about as far off as the measured ones are large. Against films' etch rates it's 27 kJ/mol (30%) off for Si, Ge and their compounds, and 44 (54%) too low for metals' oxides. It orders only 24 of 35 clear pairs of films rightly, and wrongly makes nitride faster than silica in dilute HF, and Ge slower than Si in H₂O₂."], "members": [{"member": "GeH₃–SiH₃", "note": "Direct.", "ωB97M-V": 169.6, "PBE0-D3(BJ)": 168.1, "r²SCAN-D4": 166.6, "LC-ωPBE-D3(BJ)": 177.5, "CCSD(T)": 186.8, "ωB97M-V in C-PCM": 185.1}, {"member": "GeH₂F–SiH₃", "note": "Direct.", "ωB97M-V": 159.3, "PBE0-D3(BJ)": 157.1, "r²SCAN-D4": 151.6, "LC-ωPBE-D3(BJ)": 169.3, "CCSD(T)": 174.3, "ωB97M-V in C-PCM": 174.3}, {"member": "GeHF₂–SiH₃", "note": "Direct.", "ωB97M-V": 186.1, "PBE0-D3(BJ)": 181.4, "r²SCAN-D4": 160.0, "LC-ωPBE-D3(BJ)": 188.6, "CCSD(T)": 206.3, "ωB97M-V in C-PCM": 191.6}, {"member": "GeF₃–SiH₃", "note": "Associative.", "ωB97M-V": 180.7, "PBE0-D3(BJ)": 180.3, "r²SCAN-D4": 151.0, "LC-ωPBE-D3(BJ)": 184.0, "CCSD(T)": 210.8, "ωB97M-V in C-PCM": 188.9}], "agreement": {"margin": 4.0, "all methods": {"on_each_member's_sign": {"agree": 4, "disagree": 0}, "on_each_pair's_order": {"agree": 2, "disagree": 3, "too_close_to_tell": 1}}, "PBE0-D3(BJ) against ωB97M-V": {"on_each_member's_sign": {"agree": 4, "disagree": 0}, "on_each_pair's_order": {"agree": 5, "disagree": 0, "too_close_to_tell": 1}, "mean_difference": -2.2, "mean_absolute_difference_as_percent_of_the_mean_size": 1.3, "mean_absolute_difference_in_changes_between_members_as_percent_of_their_mean_size": 14.9}, "r²SCAN-D4 against ωB97M-V": {"on_each_member's_sign": {"agree": 4, "disagree": 0}, "on_each_pair's_order": {"agree": 3, "disagree": 2, "too_close_to_tell": 1}, "mean_difference": -16.6, "mean_absolute_difference_as_percent_of_the_mean_size": 9.6, "mean_absolute_difference_in_changes_between_members_as_percent_of_their_mean_size": 107.7}, "LC-ωPBE-D3(BJ) against ωB97M-V": {"on_each_member's_sign": {"agree": 4, "disagree": 0}, "on_each_pair's_order": {"agree": 6, "disagree": 0}, "mean_difference": 5.93, "mean_absolute_difference_as_percent_of_the_mean_size": 3.4, "mean_absolute_difference_in_changes_between_members_as_percent_of_their_mean_size": 29.6}, "CCSD(T) against ωB97M-V": {"on_each_member's_sign": {"agree": 4, "disagree": 0}, "on_each_pair's_order": {"agree": 5, "disagree": 1}, "mean_difference": 20.6, "mean_absolute_difference_as_percent_of_the_mean_size": 11.9, "mean_absolute_difference_in_changes_between_members_as_percent_of_their_mean_size": 52.8}, "ωB97M-V in C-PCM against ωB97M-V": {"on_each_member's_sign": {"agree": 4, "disagree": 0}, "on_each_pair's_order": {"agree": 4, "disagree": 0, "too_close_to_tell": 2}, "mean_difference": 11.1, "mean_absolute_difference_as_percent_of_the_mean_size": 6.4, "mean_absolute_difference_in_changes_between_members_as_percent_of_their_mean_size": 40.2}}}, {"quantity": "the path's highest free energy above the separate reactants at 25 °C, in kJ/mol", "methods_and_checks": ["Each cluster is a free molecule, whose name gives the bond that breaks after a dash, or as atoms 1 and 2 of its SMILES, and one step's rate isn't a film's etch rate. The functionals' values are def2-TZVPD single points by PySCF 2.15.1, in SMD water unless another continuum is named, on B3LYP-D4's structures, which a learned potential proposed, and with B3LYP-D4's vibrations. Any CCSD(T) is Psi4 1.11's DLPNO, with MP2's correction to the basis limit and ωB97M-V's solvation. The separate reactants are the cluster alone, and the etchant with its waters, each at 1 mol/L but for water, which is pure. Every method's barrier is along the path whose top is the lowest found by ωB97M-V, though it may start from a minimum beside that path, and every method's highest free energy is on that same path, which needn't be the lowest by the other methods. These calculations missed their check against measurements. ωB97M-V's barriers are 13 kJ/mol (17%) off on average for molecules in water, and order 49 of 53 clearly different pairs rightly, but its differences are about as far off as the measured ones are large. Against films' etch rates it's 27 kJ/mol (30%) off for Si, Ge and their compounds, and 44 (54%) too low for metals' oxides. It orders only 24 of 35 clear pairs of films rightly, and wrongly makes nitride faster than silica in dilute HF, and Ge slower than Si in H₂O₂."], "members": [{"member": "GeH₃–SiH₃", "ωB97M-V": 169.6, "PBE0-D3(BJ)": 168.1, "r²SCAN-D4": 166.6, "LC-ωPBE-D3(BJ)": 177.5, "CCSD(T)": 186.8, "ωB97M-V in C-PCM": 185.1}, {"member": "GeH₂F–SiH₃", "ωB97M-V": 159.3, "PBE0-D3(BJ)": 157.1, "r²SCAN-D4": 151.6, "LC-ωPBE-D3(BJ)": 169.3, "CCSD(T)": 174.3, "ωB97M-V in C-PCM": 174.3}, {"member": "GeHF₂–SiH₃", "ωB97M-V": 186.1, "PBE0-D3(BJ)": 181.4, "r²SCAN-D4": 160.0, "LC-ωPBE-D3(BJ)": 188.6, "CCSD(T)": 206.3, "ωB97M-V in C-PCM": 191.6}, {"member": "GeF₃–SiH₃", "ωB97M-V": 180.7, "PBE0-D3(BJ)": 180.3, "r²SCAN-D4": 150.1, "LC-ωPBE-D3(BJ)": 184.0, "CCSD(T)": 210.8, "ωB97M-V in C-PCM": 188.9}], "agreement": {"margin": 4.0, "all methods": {"on_each_member's_sign": {"agree": 4, "disagree": 0}, "on_each_pair's_order": {"agree": 2, "disagree": 3, "too_close_to_tell": 1}}, "PBE0-D3(BJ) against ωB97M-V": {"on_each_member's_sign": {"agree": 4, "disagree": 0}, "on_each_pair's_order": {"agree": 5, "disagree": 0, "too_close_to_tell": 1}, "mean_difference": -2.2, "mean_absolute_difference_as_percent_of_the_mean_size": 1.3, "mean_absolute_difference_in_changes_between_members_as_percent_of_their_mean_size": 14.9}, "r²SCAN-D4 against ωB97M-V": {"on_each_member's_sign": {"agree": 4, "disagree": 0}, "on_each_pair's_order": {"agree": 3, "disagree": 2, "too_close_to_tell": 1}, "mean_difference": -16.9, "mean_absolute_difference_as_percent_of_the_mean_size": 9.7, "mean_absolute_difference_in_changes_between_members_as_percent_of_their_mean_size": 110.6}, "LC-ωPBE-D3(BJ) against ωB97M-V": {"on_each_member's_sign": {"agree": 4, "disagree": 0}, "on_each_pair's_order": {"agree": 6, "disagree": 0}, "mean_difference": 5.93, "mean_absolute_difference_as_percent_of_the_mean_size": 3.4, "mean_absolute_difference_in_changes_between_members_as_percent_of_their_mean_size": 29.6}, "CCSD(T) against ωB97M-V": {"on_each_member's_sign": {"agree": 4, "disagree": 0}, "on_each_pair's_order": {"agree": 5, "disagree": 1}, "mean_difference": 20.6, "mean_absolute_difference_as_percent_of_the_mean_size": 11.9, "mean_absolute_difference_in_changes_between_members_as_percent_of_their_mean_size": 52.8}, "ωB97M-V in C-PCM against ωB97M-V": {"on_each_member's_sign": {"agree": 4, "disagree": 0}, "on_each_pair's_order": {"agree": 4, "disagree": 0, "too_close_to_tell": 2}, "mean_difference": 11.1, "mean_absolute_difference_as_percent_of_the_mean_size": 6.4, "mean_absolute_difference_in_changes_between_members_as_percent_of_their_mean_size": 40.2}}}, {"quantity": "the free energy of the whole reaction with the neutral reagent, between separate molecules with no explicit water at 25 °C, in kJ/mol", "methods_and_checks": ["Each cluster is a free molecule, whose name gives the bond that breaks after a dash, or as atoms 1 and 2 of its SMILES, and one step's rate isn't a film's etch rate. The functionals' values are def2-TZVPD single points by PySCF 2.15.1, in SMD water unless another continuum is named, on B3LYP-D4's structures, which a learned potential proposed, and with B3LYP-D4's vibrations. Any CCSD(T) is Psi4 1.11's DLPNO, with MP2's correction to the basis limit and ωB97M-V's solvation. The separate reactants are the cluster alone, and the etchant with its waters, each at 1 mol/L but for water, which is pure.", "Against eight measured equilibria, ωB97M-V's net reactions are 28 kJ/mol (109%) too favourable for the four in which HF replaces a borate's OH, and 6 (47%) off on average for the rest.", "Against the NBS tables (Wagman et al., J. Phys. Chem. Ref. Data 11, Suppl. 2, 1982), ωB97M-V in SMD hydrates a lone HF 14 kJ/mol (43%) too weakly, and a water 4 kJ/mol (16%) too strongly, which by itself makes the side with HF too high."], "members": [{"member": "GeH₃–SiH₃", "ωB97M-V": -43.1, "PBE0-D3(BJ)": -25.7, "r²SCAN-D4": -37.9, "LC-ωPBE-D3(BJ)": -34.5, "CCSD(T)": -32.4, "ωB97M-V in C-PCM": -38.1}, {"member": "GeH₂F–SiH₃", "ωB97M-V": -60.2, "PBE0-D3(BJ)": -44.1, "r²SCAN-D4": -58.2, "LC-ωPBE-D3(BJ)": -52.1, "CCSD(T)": -51.7, "ωB97M-V in C-PCM": -54.0}, {"member": "GeHF₂–SiH₃", "ωB97M-V": -46.9, "PBE0-D3(BJ)": -32.7, "r²SCAN-D4": -47.9, "LC-ωPBE-D3(BJ)": -40.2, "CCSD(T)": -40.5, "ωB97M-V in C-PCM": -40.7}, {"member": "GeF₃–SiH₃", "ωB97M-V": 9.3, "PBE0-D3(BJ)": 19.8, "r²SCAN-D4": 4.1, "LC-ωPBE-D3(BJ)": 12.8, "CCSD(T)": 12.6, "ωB97M-V in C-PCM": 12.2}], "agreement": {"margin": 4.0, "all methods": {"on_each_member's_sign": {"agree": 4, "disagree": 0}, "on_each_pair's_order": {"agree": 5, "disagree": 0, "too_close_to_tell": 1}}, "PBE0-D3(BJ) against ωB97M-V": {"on_each_member's_sign": {"agree": 4, "disagree": 0}, "on_each_pair's_order": {"agree": 5, "disagree": 0, "too_close_to_tell": 1}, "mean_difference": 14.6, "mean_absolute_difference_as_percent_of_the_mean_size": 36.5, "mean_absolute_difference_in_changes_between_members_as_percent_of_their_mean_size": 10.6}, "r²SCAN-D4 against ωB97M-V": {"on_each_member's_sign": {"agree": 4, "disagree": 0}, "on_each_pair's_order": {"agree": 5, "disagree": 0, "too_close_to_tell": 1}, "mean_difference": 0.25, "mean_absolute_difference_as_percent_of_the_mean_size": 8.4, "mean_absolute_difference_in_changes_between_members_as_percent_of_their_mean_size": 16.1}, "LC-ωPBE-D3(BJ) against ωB97M-V": {"on_each_member's_sign": {"agree": 4, "disagree": 0}, "on_each_pair's_order": {"agree": 5, "disagree": 0, "too_close_to_tell": 1}, "mean_difference": 6.72, "mean_absolute_difference_as_percent_of_the_mean_size": 16.9, "mean_absolute_difference_in_changes_between_members_as_percent_of_their_mean_size": 7.9}, "CCSD(T) against ωB97M-V": {"on_each_member's_sign": {"agree": 4, "disagree": 0}, "on_each_pair's_order": {"agree": 5, "disagree": 0, "too_close_to_tell": 1}, "mean_difference": 7.22, "mean_absolute_difference_as_percent_of_the_mean_size": 18.1, "mean_absolute_difference_in_changes_between_members_as_percent_of_their_mean_size": 11.4}, "ωB97M-V in C-PCM against ωB97M-V": {"on_each_member's_sign": {"agree": 4, "disagree": 0}, "on_each_pair's_order": {"agree": 5, "disagree": 0, "too_close_to_tell": 1}, "mean_difference": 5.07, "mean_absolute_difference_as_percent_of_the_mean_size": 12.7, "mean_absolute_difference_in_changes_between_members_as_percent_of_their_mean_size": 5.2}}}]}